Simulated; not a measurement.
{"guest": "P", "face": "IrSi(011)", "about": "P in place of Ir, from the face inwards. That bears on whether it gathers at the face of a growing film of IrSi, or is buried in it. The face was cut from the crystal with a = 5.56, b = 3.29, c = 6.27 Å, with Si outermost.", "method": "Plane-wave PAW DFT in VASP 6.6.1, with its usual datasets at 450 eV. rev-vdW-DF2 made the structures, from the proposals of the learned potential PET-MAD. RPBE, BEEF-vdW and r²SCAN+rVV10 are single points on those, with all lengths scaled to each one's own lattice. The face is an ideal one, in a small cell with no other defect, and energies are electronic unless they say otherwise. The slab is Ir32Si32, 10.3 Å thick with its lowest 20 atoms held, in a cell of 0.79 nm² by 24.1 Å. Its k-mesh is 3×3 for structures and 4×4 shifted for energies, which are extrapolated from a Gaussian smearing of 0.2 eV, and have a dipole correction. The slab's runs have no spin, and each state was tested for a magnet from one start in rev-vdW-DF2. Against rev-vdW-DF2's, lengths are +0.6% in RPBE, +0.3% in BEEF-vdW, -0.5% in r²SCAN+rVV10. The guest is counted from PH3 less 3/2 H2, in the gas, and the atom that it replaces from solid Ir, which needn't be in equilibrium with this compound.", "search": "One Ir atom was replaced in each of 3 of its planes. At each site, PET-MAD relaxed 32 starts up to 1.5 Å off the site, and DFT the lowest one or two that stayed within 2.4 Å of it and left the other atoms on theirs. Any structure in which whole planes of the film had slid was set aside, even if lower, since these values are for the unfaulted film. The guest may be lower between the atoms, on top of the face, or where a neighbour has filled the site, none of which is sought here, and nor is any barrier.", "known_errors": ["Our check against measurements, mostly quoted ones, had only lone atoms in pure metals, with no halogen and only two on a lattice site. It added the interstitials' zero-point energies. For the deepest H's energy against the enthalpy of solution in the bulk, in 14 cases (H), rev-vdW-DF2 was off by a mean 0.11 eV (24% of their mean size), and by 21% in the changes between them, which met our mark. The first figure is 42% in RPBE, 52% in BEEF-vdW and 23% in r²SCAN+rVV10. For the face's state against the deepest, beside the enthalpy of segregation, in 15 cases (C, S, Si and H), rev-vdW-DF2 was off by a mean 0.29 eV (23% of their mean size), and by 56% in the changes between them, which missed our mark. The first figure is 25% in RPBE, 25% in BEEF-vdW and 30% in r²SCAN+rVV10. Those on a lattice site were off by 0.70 eV (50%) and 0.75 eV (79%), against measurements that we had marked beforehand as weak.", "In random samples, the differences between a case's states and tops moved by a mean 0.01 eV (1% of their mean size) and at most 0.10 eV, in 174 cases, with two more k-points each way in rev-vdW-DF2. Lone atoms' formation energies then moved by a mean 0.01 eV (1% of their mean size) and at most 0.14 eV, in 171 cases. The Bader charges' grid wasn't tested.", "Our DFT code, a second code with its own datasets, differed on the energies between states and tops by a mean 0.02 eV (1% of their mean size) and at most 0.14 eV, in 122 cases, and in r²SCAN+rVV10 by a mean 0.02 eV (1% of their mean size) and at most 0.15 eV, in 122 cases. It didn't repeat the formation energies.", "On lattice sites, a larger slab moved those differences in rev-vdW-DF2 by a mean 0.11 eV (13% of their mean size) and at most 0.53 eV, in 18 cases, and the formation energies by a mean 0.09 eV (5% of their mean size) and at most 0.59 eV, in 20 cases.", "Between the atoms, a larger slab moved those differences in rev-vdW-DF2 by a mean 0.08 eV (4% of their mean size) and at most 0.37 eV, in 9 cases, and the formation energies by a mean 0.05 eV (4% of their mean size) and at most 0.20 eV, in 9 cases.", "With three times the starts, on the same potential, 1 of 119 states and 1 of 15 tops were new or over 0.05 eV lower."], "sites": [{"site_under_the_outermost_atoms_Å": 0.6, "the_guest_lies": "beside or over the vacancy, rather than in it", "formation_energy_eV": {"rev-vdW-DF2": 0.48, "RPBE": 1.05, "BEEF-vdW": 0.83, "r²SCAN+rVV10": 0.81, "range": "0.57 eV, 72% of their mean size", "signs": "agree"}, "energy_over_that_at_3.5_Å_eV": {"rev-vdW-DF2": -0.98, "RPBE": -0.95, "BEEF-vdW": -1.05, "r²SCAN+rVV10": -1.15, "range": "0.20 eV, 19% of their mean size", "signs": "agree"}, "in_rev-vdW-DF2": {"move_off_the_site_Å": 1.55, "height_over_the_clean_face's_outermost_atoms_Å": 0.79, "nearest_neighbours_Å": {"Si": [2.33, 2.37], "Ir": [2.35]}, "bader_charge_e": -0.55, "largest_move_of_a_film_atom_Å": 0.92, "it_and_its_neighbours_Å": "P 0.00 0.00 0.79; Si 0.21 -2.17 -0.02; Ir 1.25 1.51 -0.50; Si -2.15 -0.37 -0.14"}}, {"site_under_the_outermost_atoms_Å": 0.8, "the_guest_lies": "beside or over the vacancy, rather than in it", "formation_energy_eV": {"rev-vdW-DF2": 0.67, "RPBE": 1.3, "BEEF-vdW": 1.09, "r²SCAN+rVV10": 1.06, "range": "0.63 eV, 61% of their mean size", "signs": "agree"}, "energy_over_that_at_3.5_Å_eV": {"rev-vdW-DF2": -0.78, "RPBE": -0.7, "BEEF-vdW": -0.79, "r²SCAN+rVV10": -0.89, "range": "0.19 eV, 24% of their mean size", "signs": "agree"}, "in_rev-vdW-DF2": {"move_off_the_site_Å": 1.32, "height_over_the_clean_face's_outermost_atoms_Å": 0.22, "nearest_neighbours_Å": {"Ir": [2.33, 2.72], "Si": [2.42, 2.61, 2.82]}, "bader_charge_e": -0.35, "largest_move_of_a_film_atom_Å": 0.54, "it_and_its_neighbours_Å": "P 0.00 0.00 0.22; Ir 0.83 2.07 -0.47; Si -2.40 -0.12 -0.06; Si 1.87 0.09 -1.61; Ir 1.62 -2.05 -0.52; Si -1.32 1.73 -1.57"}}, {"site_under_the_outermost_atoms_Å": 3.5, "the_guest_lies": "in the site", "formation_energy_eV": {"rev-vdW-DF2": 1.45, "RPBE": 2.0, "BEEF-vdW": 1.88, "r²SCAN+rVV10": 1.95, "range": "0.55 eV, 30% of their mean size", "signs": "agree"}, "in_rev-vdW-DF2": {"move_off_the_site_Å": 0.48, "height_over_the_clean_face's_outermost_atoms_Å": -3.31, "nearest_neighbours_Å": {"Ir": [2.4, 2.5, 2.62], "Si": [2.4, 2.55, 2.64, 2.71, 2.76, 2.81]}, "bader_charge_e": -0.31, "largest_move_of_a_film_atom_Å": 0.55, "it_and_its_neighbours_Å": "P 0.00 0.00 -3.31; Ir -0.85 -2.23 -3.56; Si -2.03 -0.32 -4.56; Ir -0.48 0.98 -1.05; Si -0.52 -1.44 -1.27; Ir -1.77 1.93 -3.49; Si 1.36 0.86 -5.40; Si 0.56 2.57 -2.64; Si 1.36 -2.08 -4.51; Si 2.70 -0.10 -2.55"}}], "doubts": ["Some of these results are doubtful; see the notes after them."], "notes_on_the_results": {"doubts": ["The state at 0.8 Å isn't the lowest that was found. A structure with the guest over 2.4 Å from the site lies 0.31 eV lower, in rev-vdW-DF2 on the structures' mesh, and such structures weren't sought for themselves.", "The state at 3.5 Å has a whole plane of the film shifted sideways by 0.4 Å, so its energy may depend on the slab's size."]}, "run_times": ["rev-vdW-DF2 single points on a crystal at several volumes in VASP, 2 runs (1 to 8 atoms): 359 to 931 s each on 16 vCPUs (AMD EPYC).", "RPBE single points on a crystal at several volumes in VASP, 2 runs (1 to 8 atoms): 35 to 225 s each on 16 vCPUs (AMD EPYC).", "BEEF-vdW single points on a crystal at several volumes in VASP, 2 runs (1 to 8 atoms): 226 to 875 s each on 16 vCPUs (AMD EPYC, Intel Xeon).", "r²SCAN+rVV10 single points on a crystal at several volumes in VASP, 2 runs (1 to 8 atoms): 80 to 589 s each on 16 vCPUs (AMD EPYC).", "a search with the learned potential PET-MAD, 4 runs (64 atoms): 74 to 98 s each on 16 vCPUs (AMD EPYC, Intel Xeon).", "rev-vdW-DF2 relaxation of a slab in VASP, with the learned potential PET-MAD choosing the steps, 9 runs (64 atoms): 486 to 2,716 s each on 16 vCPUs (AMD EPYC, Intel Xeon).", "rev-vdW-DF2 single point on a slab in VASP, with Bader's charges by critic2, 4 runs (64 atoms): 359 to 893 s each on 16 vCPUs (AMD EPYC, Intel Xeon).", "RPBE, BEEF-vdW and r²SCAN+rVV10 single points on a slab in VASP, 4 runs (64 atoms): 1,729 to 2,564 s each on 16 vCPUs (AMD EPYC).", "rev-vdW-DF2 test for spin in VASP, 4 runs (64 atoms): 960 to 1,241 s each on 16 vCPUs (AMD EPYC).", "rev-vdW-DF2 relaxation of a molecule, and its single points in four functionals, in VASP, 2 runs (2 to 4 atoms): 132 to 197 s each on 16 vCPUs (AMD EPYC)."]}